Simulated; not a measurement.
{"formula": "Zn2(SO3)(SO4)", "space_group": "P-1", "property": "electric field gradients and quadrupole couplings", "method": {"name": "r²SCAN", "program": "dft", "known_error": "In our tests on 74 crystals, 83 quadrupole couplings of various elements lay typically 10% from the measured ones, and within 25% four times in five, though small ones can be far off."}, "notes": ["The gradients are for atoms at rest. Vzz is the tensor's principal value of largest size. A coupling is the size of eQVzz/h, for the isotope's tabulated quadrupole moment Q (Stone, IAEA, INDC(NDS)-0833, 2021). A site's number counts its element's sites in the structure's order.", "The remaining notes are on the crystal's structure and ground state.", "The gap in r²SCAN is typically 20 to 30% too narrow, by our tests."], "structure": {"cell": {"a": 5.606, "b": 5.762, "c": 9.116, "alpha": 75.12, "beta": 73.52, "gamma": 84.88}, "sites": [["Zn", "2i", 0.1187, 0.2476, 0.016], ["Zn", "2i", 0.2245, 0.1015, 0.534], ["S", "2i", 0.0064, 0.5241, 0.6906], ["S", "2i", 0.4826, 0.9539, 0.8113], ["O", "2i", 0.0268, 0.796, 0.5985], ["O", "2i", 0.0813, 0.5339, 0.8433], ["O", "2i", 0.2098, 0.9787, 0.9001], ["O", "2i", 0.2267, 0.3972, 0.6024], ["O", "2i", 0.387, 0.832, 0.2092], ["O", "2i", 0.408, 0.2626, 0.1034], ["O", "2i", 0.4747, 0.9124, 0.6554]], "relaxed_in": "r²SCAN", "starting_structure": "a calculated one from the Alexandria database"}, "values": {"sites": {"Zn1": {"Vzz_1e21_V_per_m2": 4.58, "asymmetry": 0.53, "Vzz_axis": "at 51° to its shortest bond (to O)", "isotope": "67Zn", "quadrupole_coupling_size_MHz": 13.5, "highest_NQR_line_MHz": 3.87}, "Zn2": {"Vzz_1e21_V_per_m2": 4.77, "asymmetry": 0.28, "Vzz_axis": "at 85° to its shortest bond (to O)", "isotope": "67Zn", "quadrupole_coupling_size_MHz": 14.1, "highest_NQR_line_MHz": 4.16}, "S1": {"Vzz_1e21_V_per_m2": -22.1, "asymmetry": 0.14, "isotope": "33S", "quadrupole_coupling_size_MHz": 37.0, "highest_NQR_line_MHz": 18.6}, "S2": {"Vzz_1e21_V_per_m2": -3.62, "asymmetry": 0.66, "isotope": "33S", "quadrupole_coupling_size_MHz": 6.07, "highest_NQR_line_MHz": 3.25}, "O1": {"Vzz_1e21_V_per_m2": 13.4, "asymmetry": 0.43, "isotope": "17O", "quadrupole_coupling_size_MHz": 8.32, "highest_NQR_line_MHz": 2.41}, "O2": {"Vzz_1e21_V_per_m2": 13.1, "asymmetry": 0.53, "isotope": "17O", "quadrupole_coupling_size_MHz": 8.12, "highest_NQR_line_MHz": 2.32}, "O3": {"Vzz_1e21_V_per_m2": 14.3, "asymmetry": 0.44, "isotope": "17O", "quadrupole_coupling_size_MHz": 8.86, "highest_NQR_line_MHz": 2.57}, "O4": {"Vzz_1e21_V_per_m2": 12.9, "asymmetry": 0.15, "isotope": "17O", "quadrupole_coupling_size_MHz": 7.96, "highest_NQR_line_MHz": 2.38}, "O5": {"Vzz_1e21_V_per_m2": 12.0, "asymmetry": 0.15, "isotope": "17O", "quadrupole_coupling_size_MHz": 7.44, "highest_NQR_line_MHz": 2.22}, "O6": {"Vzz_1e21_V_per_m2": 13.9, "asymmetry": 0.22, "isotope": "17O", "quadrupole_coupling_size_MHz": 8.58, "highest_NQR_line_MHz": 2.55}, "O7": {"Vzz_1e21_V_per_m2": 14.3, "asymmetry": 0.41, "isotope": "17O", "quadrupole_coupling_size_MHz": 8.84, "highest_NQR_line_MHz": 2.57}}}, "ground_state": {"method": "r²SCAN", "program": "dft", "energy_above_hull_meV_per_atom": 99, "magnetic_order": "none"}, "run_times": {"this_property": ["r²SCAN single point with electric field gradients (22 atoms, 168 k-points): 20 s on 16 vCPUs (AMD EPYC)."]}}